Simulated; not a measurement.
{"molecule": "HfBr2", "what": "How hafnium dibromide ionises, takes up an electron and breaks into ions, in the gas", "formula": "Br2Hf", "about": "Each species is calculated as one molecule in vacuum, in its lowest form found. Molecules are chosen to fill series, and some have never been made.", "series": ["The ions of MBr2, in the gas", "The ions of HfBrX, in the gas", "The ions of HfX2, in the gas", "The ions of HfCpₙBr2, in the gas", "The ions of HfCp₂₋ₙBrₙ, in the gas", "The ions of HfClₙBr2, in the gas", "The ions of HfCl₂₋ₙBrₙ, in the gas", "The ions of HfBrₙ, in the gas", "The ions of HfBr₂₋ₙ(NMe2)ₙ, in the gas", "Ions by the loss of Br from MBr2, in the gas", "Ions by the loss of Br from HfBrX, in the gas", "Ions by the loss of X from HfBrX, in the gas", "Ions by the loss of X from HfX2, in the gas", "Ions by the loss of Br from HfCpₙBr2, in the gas", "Ions by the loss of Br from HfClₙBr2, in the gas", "Ions by the loss of Br from HfBrₙ, in the gas"], "method": {"program": "PySCF 2.15.1, with density fitting. Our own code converges most of its orbitals, by direct minimisation, moves the atoms, and does some of its sums in a faster order.", "structures": "Relaxed in ωB97X-D3(BJ) and def2-TZVP (def2-SVP on C and H past 12 atoms), with core potentials beyond Kr, and with diffuse s and p functions for an anion. Differences of its forces gave the harmonic vibrations. Hirshfeld's charges and spins rest on spherical, spin-restricted Hartree–Fock atoms in their ground configurations, with fractional fillings.", "search": "A neutral's shapes, conformers and spins were searched with the learned potential OrbMol-v2, and then with DFT. Each ion was relaxed in its likely spins, first in def2-SVP, from the neutral's structure, from forms that the potential proposed and, with up to 8 atoms, from stretched and bent ones. It's the lowest form that any start reached, even if its bonds changed. Other isomers weren't searched for, and may lie lower.", "energies": "Differences of single points on those structures, with all electrons and scalar relativity (X2C), in x2c-TZVPPall with diffuse s, p and d functions (on H, x2c-TZVPall with a diffuse s). Each electronic state is the lowest found in ωB97X-D3(BJ), and the other methods start from it. Open shells are unrestricted, and so is a singlet where that was found to lower it. The main method is ωB97M-V, whose VV10 term is added after convergence, and B2GP-PLYP is a double hybrid. Each species has the spin that is lowest in ωB97M-V, unless all three other functionals put another lower. PBE0, and r²SCAN more so, tend to spread a hole or an extra electron too widely, which makes such ions too stable. An anion counts only if it holds its electron, in ωB97M-V and at its own structure, since the energy of one that doesn't depends on the basis.", "CCSD(T)": "On BHandHLYP's determinant of the same state, in x2c-QZVPPall with diffuse s to f functions (on H, x2c-TZVPPall with diffuse s and p). The empty orbitals are cut to the natural ones with fillings over about 10⁻⁴, and MP2 adds the rest. The valence is correlated, with the outer core of groups 1 to 12 and the filled d shell of groups 13 and 14. It isn't extrapolated to a complete basis.", "shared_terms": "Every method's value includes the same spin–orbit shift, from two-component X2C with Boettger's screening, in a split-valence basis, with 30% exact and 70% non-collinear Slater exchange, whose spin part is scaled where a transition metal's spin would otherwise change. In tests that scaling itself lowered a state by up to 0.14 eV (2% of an ionisation energy), and which states had it isn't recorded. The shift can also miss much of a degenerate level's lowering, which matters most in small radicals of heavy metals. Adiabatic values and thresholds are for 0 K, with the same unscaled zero-point energies. Vertical ones have none. An affinity is positive where the anion lies below the neutral.", "neutrals_whose_search_was_refined_in_PBE0-D3(BJ)_in_dft": ["HfBr2", "HfBr"]}, "checks_against_measurements": ["On 24 measured vertical ionisation energies of transition metals' compounds (d⁰ and d¹⁰ halides and oxides, metallocenes and two carbonyls), ωB97M-V is off by a mean of 0.22 eV (2.3%), which passes the limit of 5% that was set beforehand, as do its trends. It had no case like this one, so this counts as unchecked.", "On 23 measured adiabatic ionisation energies of transition metals' compounds (small oxides, carbonyls, Cp compounds and three monofluorides), ωB97M-V is off by a mean of 0.22 eV (2.9%), which passes the limit of 5% that was set beforehand, as do its trends. It had no case like this one, so this counts as unchecked.", "On 36 measured adiabatic electron affinities of transition metals' compounds (mostly oxides and carbonyls, with only two halides), ωB97M-V is off by a mean of 0.20 eV (9.8%), which passes the limit of 12% that was set beforehand, as do its trends. It had no case like this one, so this counts as unchecked.", "On 14 measured vertical detachment energies (two thirds of them of metal halides' closed-shell anions), ωB97M-V is off by a mean of 0.13 eV (2.7%), but that is too few to judge. It gave no value for 1 more. Its mean signed error is -2.0%, and its largest is 0.22 eV. Its differences between related molecules are 17% off, and 5 of the 5 that are clearly not zero have the right sign. The other methods' mean errors are PBE0-D3(BJ) 11.1% on 14, r²SCAN-D4 15.0% on 14, B2GP-PLYP-D3(BJ) 5.4% on 14, CCSD(T) 1.2% on 14.", "On 16 measured thresholds of dissociative ionisation (of halomethanes, three hydrides and three carbonyls), ωB97M-V is off by a mean of 0.25 eV (2.1%), which passes the limit of 3% that was set beforehand, as do its trends. It had no case like this one, so this counts as unchecked.", "Vertical affinities and the other thresholds have no check of their own."], "check_of_the_search": "120 of these molecules, of up to 25 atoms, were drawn at random and calculated again from other starts, with twice the search. Of 63 main-group ones, 59 kept their ionisation energies and adiabatic affinity within 0.05 eV (about 0.5% of an ionisation energy), and in 1 a value changed by over 0.2 eV or only one search found the ion. Of 57 with a transition metal, 54 kept their ionisation energies and adiabatic affinity within 0.05 eV (about 0.5% of an ionisation energy), and in none a value changed by over 0.2 eV or only one search found the ion.", "check_in_a_second_code": "Psi4 1.11 repeated ωB97M-V's single points for 56 small molecules drawn at random, from its own first guess and with no search for the electronic state. Of 99 adiabatic ionisation energies and affinities, 88 agree within 0.02 eV (about 0.2% of an ionisation energy, or 1% of an affinity), and 9 differ by over 0.1 eV. In 8 of those Psi4's total energies are the higher, as they would be if it stopped in a higher state. The median difference is 0.3 meV. ", "doubts": ["Some of these results are doubtful; see the notes after them."], "ionisation": {"vertical_ionisation_energy": {"eV": {"ωB97M-V": 8.16, "PBE0-D3(BJ)": 7.94, "r²SCAN-D4": 8.03, "B2GP-PLYP-D3(BJ)": 7.88, "CCSD(T)": 8.0}, "agreement": "They agree on its sign, and span 0.28 eV (3% of ωB97M-V's).", "of_which_eV": {"spin–orbit": 0.08}}, "adiabatic_ionisation_energy": {"eV": {"ωB97M-V": 7.57, "PBE0-D3(BJ)": 7.29, "r²SCAN-D4": 7.24, "B2GP-PLYP-D3(BJ)": 7.32, "CCSD(T)": 7.5}, "agreement": "They agree on its sign, and span 0.33 eV (4% of ωB97M-V's).", "of_which_eV": {"zero-point": 0.01, "spin–orbit": 0.03}}, "the_ion's_relaxation_from_the_neutral's_structure_in_ωB97M-V_eV": -0.55, "the_orbital_that_is_emptied_in_ωB97M-V": {"percent_on": {"Hf 6s": 54, "Hf 5d": 42, "beyond the free atoms' filled and partly filled shells": 5}, "rms_radius_Å": 1.7, "note": "One of the two states is a broken-symmetry singlet, which can make this orbital too local.", "without_that_electron_it_is_a": "doublet"}}, "attachment": {"vertical_electron_affinity": {"eV": {"ωB97M-V": 1.27, "PBE0-D3(BJ)": 1.29, "r²SCAN-D4": 1.26, "B2GP-PLYP-D3(BJ)": 1.35, "CCSD(T)": 1.34}, "agreement": "They agree on its sign, and span 0.09 eV (7% of ωB97M-V's).", "of_which_eV": {"spin–orbit": 0.05}}, "adiabatic_electron_affinity": {"eV": {"ωB97M-V": 1.35, "PBE0-D3(BJ)": 1.35, "r²SCAN-D4": 1.3, "B2GP-PLYP-D3(BJ)": 1.43, "CCSD(T)": 1.44}, "agreement": "They agree on its sign, and span 0.14 eV (10% of ωB97M-V's).", "of_which_eV": {"zero-point": 0.0, "spin–orbit": 0.05}}, "anion's_vertical_detachment_energy": {"eV": {"ωB97M-V": 1.46, "PBE0-D3(BJ)": 1.45, "r²SCAN-D4": 1.38, "B2GP-PLYP-D3(BJ)": 1.53, "CCSD(T)": 1.54}, "agreement": "They agree on its sign, and span 0.16 eV (11% of ωB97M-V's).", "of_which_eV": {"spin–orbit": 0.05}}, "the_ion's_relaxation_from_the_neutral's_structure_in_ωB97M-V_eV": -0.08, "the_extra_electron's_orbital_in_the_relaxed_anion_in_ωB97M-V": {"percent_on": {"Hf 5d": 89, "Hf 6s": 5, "beyond the free atoms' filled and partly filled shells": 6}, "rms_radius_Å": 1.5, "note": "One of the two states is a broken-symmetry singlet, which can make this orbital too local.", "without_that_electron_it_is_a": "singlet"}}, "breaking": {"a_threshold_is": "The least energy that an electron has to bring, for two parts at rest in their lowest forms. An ion can appear later than that, since no barrier or rate of breaking is calculated, and attachment happens only at the molecule's resonances, which aren't calculated either. A negative threshold means that the step gives out energy. To break a bond into neutrals or an ion pair, an electron usually has to excite the molecule first, which can take several eV more than the energy given. Only the breaks that are listed were calculated, and another, such as one within a ligand or the loss of H2 or HX, may need less.", "breaks": [{"parts": [{"species": "HfBr", "name": "hafnium monobromide", "spins": {"HfBr": "doublet", "HfBr⁺": "singlet", "HfBr⁻": "triplet"}, "in_ωB97M-V_eV": {"adiabatic ionisation energy": 6.93, "adiabatic electron affinity": 0.55}}, {"species": "Br", "name": "bromine atom", "spins": {"Br": "doublet", "Br⁺": "triplet", "Br⁻": "singlet"}, "in_ωB97M-V_eV": {"adiabatic ionisation energy": 11.71, "adiabatic electron affinity": 3.23}}], "thresholds": [{"bond dissociation energy at 0 K": "HfBr2 → HfBr + Br", "eV": {"ωB97M-V": 4.53, "PBE0-D3(BJ)": 4.63, "r²SCAN-D4": 4.78, "B2GP-PLYP-D3(BJ)": 4.64, "CCSD(T)": 4.5}, "agreement": "They agree on its sign, and span 0.28 eV (6% of ωB97M-V's).", "of_which_eV": {"zero-point": -0.02, "spin–orbit": -0.31}}, {"dissociative ionisation": "e⁻ + HfBr2 → HfBr⁺ + Br + 2 e⁻", "eV": {"ωB97M-V": 11.45, "PBE0-D3(BJ)": 11.46, "r²SCAN-D4": 11.53, "B2GP-PLYP-D3(BJ)": 11.53, "CCSD(T)": 11.51}, "agreement": "They agree on its sign, and span 0.08 eV (1% of ωB97M-V's).", "of_which_eV": {"zero-point": -0.01, "spin–orbit": -0.19}, "dissociation_energy_of_HfBr2⁺_into_these_in_ωB97M-V_eV": 3.88}, {"dissociative ionisation": "e⁻ + HfBr2 → HfBr + Br⁺ + 2 e⁻", "eV": {"ωB97M-V": 16.24, "PBE0-D3(BJ)": 16.38, "r²SCAN-D4": 16.59, "B2GP-PLYP-D3(BJ)": 16.31, "CCSD(T)": 16.18}, "agreement": "They agree on its sign, and span 0.41 eV (3% of ωB97M-V's).", "of_which_eV": {"zero-point": -0.02, "spin–orbit": -0.36}, "dissociation_energy_of_HfBr2⁺_into_these_in_ωB97M-V_eV": 8.66}, {"dissociative attachment": "e⁻ + HfBr2 → HfBr⁻ + Br", "eV": {"ωB97M-V": 3.98, "PBE0-D3(BJ)": 3.92, "r²SCAN-D4": 3.99, "B2GP-PLYP-D3(BJ)": 4.06, "CCSD(T)": 3.91}, "agreement": "They agree on its sign, and span 0.15 eV (4% of ωB97M-V's).", "of_which_eV": {"zero-point": -0.02, "spin–orbit": -0.24}, "dissociation_energy_of_HfBr2⁻_into_these_in_ωB97M-V_eV": 5.33}, {"dissociative attachment": "e⁻ + HfBr2 → HfBr + Br⁻", "eV": {"ωB97M-V": 1.3, "PBE0-D3(BJ)": 1.36, "r²SCAN-D4": 1.45, "B2GP-PLYP-D3(BJ)": 1.41, "CCSD(T)": 1.24}, "agreement": "They agree on its sign, and span 0.21 eV (16% of ωB97M-V's).", "of_which_eV": {"zero-point": -0.02, "spin–orbit": -0.15}, "dissociation_energy_of_HfBr2⁻_into_these_in_ωB97M-V_eV": 2.64}, {"ion pair": "e⁻ + HfBr2 → HfBr⁺ + Br⁻ + e⁻", "eV": {"ωB97M-V": 8.22, "PBE0-D3(BJ)": 8.2, "r²SCAN-D4": 8.2, "B2GP-PLYP-D3(BJ)": 8.29, "CCSD(T)": 8.25}, "agreement": "They agree on its sign, and span 0.09 eV (1% of ωB97M-V's).", "of_which_eV": {"zero-point": -0.01, "spin–orbit": -0.03}}]}], "notes": ["In ωB97M-V the lowest dissociative ionisation here is e⁻ + HfBr2 → HfBr⁺ + Br + 2 e⁻, at 11.45 eV. It's the lowest in the other methods too.", "In ωB97M-V the lowest dissociative attachment here is e⁻ + HfBr2 → HfBr + Br⁻, at 1.30 eV. It's the lowest in the other methods too."]}, "structures": [{"species": "HfBr2", "spin": "singlet", "⟨S²⟩_in_ωB97M-V": 0.19, "spins_relaxed": ["singlet", "triplet"], "electronic_energies_of_other_low_spins_over_this_one_eV": {"triplet": {"ωB97M-V": 0.54, "PBE0-D3(BJ)": 0.26, "r²SCAN-D4": 0.17, "B2GP-PLYP-D3(BJ)": 0.34}}, "in_ωB97X-D3(BJ)": {"parts": [{"part": "Hf", "count": 1, "Hirshfeld_charge_e": 0.39, "Hirshfeld_spin": 0.0}, {"part": "Br", "count": 2, "distances_Å": {"Hf–Br": 2.464}, "Hirshfeld_charge_e": -0.2, "Hirshfeld_spin": 0.0}], "angles_degrees": {"Br–Hf–Br": [180]}, "zero_point_energy_eV": 0.034, "harmonic_wavenumbers_cm⁻¹": "15 17 230 288", "atoms_Å": "Hf 0.000 0.000 0.000; Br 2.303 -0.215 0.850; Br -2.307 0.204 -0.843"}}, {"species": "HfBr2⁺", "spin": "doublet", "⟨S²⟩_in_ωB97M-V": 0.75, "starts_relaxed": {"by the learned potential": 16, "by DFT": 6}, "in_ωB97X-D3(BJ)": {"parts": [{"part": "Hf", "count": 1, "Hirshfeld_charge_e": 0.94, "Hirshfeld_spin": 0.97}, {"part": "Br", "count": 2, "distances_Å": {"Hf–Br": 2.377}, "Hirshfeld_charge_e": 0.03, "Hirshfeld_spin": 0.01}], "angles_degrees": {"Br–Hf–Br": [112]}, "zero_point_energy_eV": 0.043, "harmonic_wavenumbers_cm⁻¹": "66 306 322", "atoms_Å": "Hf 0.000 0.000 0.000; Br 2.092 -1.116 -0.172; Br -1.572 -0.836 -1.575"}}, {"species": "HfBr2⁻", "spin": "doublet", "⟨S²⟩_in_ωB97M-V": 0.76, "spins_relaxed": ["doublet", "quartet"], "starts_relaxed": {"by the learned potential": 32, "by DFT": 8}, "in_ωB97X-D3(BJ)": {"parts": [{"part": "Hf", "count": 1, "Hirshfeld_charge_e": -0.25, "Hirshfeld_spin": 0.98}, {"part": "Br", "count": 2, "distances_Å": {"Hf–Br": 2.551}, "Hirshfeld_charge_e": -0.37, "Hirshfeld_spin": 0.01}], "angles_degrees": {"Br–Hf–Br": [180]}, "zero_point_energy_eV": 0.031, "harmonic_wavenumbers_cm⁻¹": "34 35 192 239", "atoms_Å": "Hf 0.000 0.000 0.000; Br 2.378 -0.193 0.905; Br -2.377 0.193 -0.906"}}], "notes_on_the_results": {"doubts": ["The spin–orbit shift, which is only rough for a transition metal's ions, is 0.36 eV for e⁻ + HfBr2 → HfBr + Br⁺ + 2 e⁻ (and over 0.3 eV for 1 more threshold).", "In ωB97M-V, HfBr2 is a mixture of spins (⟨S²⟩ is 0.19, against 0.00 for a pure singlet), and no energy is corrected for that.", "In the reference determinant of B2GP-PLYP-D3(BJ), HfBr is a mixture of spins (⟨S²⟩ is 0.94, against 0.75 for a pure doublet), which makes B2GP-PLYP-D3(BJ) less sure.", "In ωB97M-V, HfBr⁺ is a mixture of spins (⟨S²⟩ is 0.40, against 0.00 for a pure singlet), and no energy is corrected for that.", "In ωB97M-V, HfBr2 at the anion's structure is a mixture of spins (⟨S²⟩ is 0.29, against 0.00 for a pure singlet), and no energy is corrected for that."]}, "run_times": ["ωB97X-D3(BJ) relaxations of a neutral species, with its vibrations, and its single points in four functionals and with spin–orbit coupling, and its ions at that structure, its Hartree–Fock orbitals and its dipole in small fields, in PySCF, 3 runs (1 to 3 atoms): 18 to 837 s each on 4 vCPUs (AMD EPYC).", "CCSD(T) in a quadruple-zeta basis, in PySCF, 3 runs (3 atoms): 295 to 815 s each on 8 vCPUs (AMD EPYC).", "search over the ions' shapes, conformers and spins, with the learned potential OrbMol-v2 (3 atoms): 13 s on 4 vCPUs (AMD EPYC).", "ωB97X-D3(BJ) relaxations of a cation, with its vibrations, and its single points in four functionals and with spin–orbit coupling, in PySCF, 3 runs (1 to 3 atoms): 17 to 650 s each on 4 vCPUs (AMD EPYC).", "ωB97X-D3(BJ) relaxations of an anion, with its vibrations, and its single points in four functionals and with spin–orbit coupling, in PySCF, 3 runs (1 to 3 atoms): 22 to 735 s each on 4 vCPUs (AMD EPYC).", "CCSD(T) in a quadruple-zeta basis, in PySCF, 6 runs (1 to 2 atoms): 13 to 245 s each on 4 vCPUs (AMD EPYC).", "a repeat of two charges' ωB97M-V single points, for the orbital between them, in PySCF, 3 runs (3 atoms): 49 to 52 s each on 4 vCPUs (AMD EPYC)."]}